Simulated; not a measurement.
{"material": "amorphous HfO₂ on Ga₂AsSb", "family": "amorphous insulators on silicon, germanium and other cubic channels", "design": {"channel": "Ga2AsSb", "host": "Hf", "guest": null, "share": 0.3, "nitrogen": 0}, "what": "one periodic stack of amorphous HfO₂ and Ga₂AsSb(001), with two interfaces", "formula": "Ga48Hf46As20O104Sb20", "method": "A stack is periodic, with two abrupt interfaces on Ga₂AsSb(001), and has no native oxide, interlayer, hydrogen or fixed charge. Both of the channel's faces end in Ga. The insulator has just enough extra anions to take the electrons of the faces' cut bonds. The channel is an unstrained, ordered cell of eight atoms, and not a random alloy. The insulator was melted and quenched between the faces by the learned potential PET-MAD, with every mass set to 25 u, under restraints that keep the channel whole, its back bonds free of anions, the anions apart and the film unpolarised. Then r²SCAN relaxed it for up to about eight steps at one k-point, with the channel's inner planes held, and lined up the two sides by the potentials at their atoms. The insulator's edges are medians over 6 cells of the glass alone, which PET-MAD quenched and r²SCAN relaxed. They are from PBE0 with 1/ε∞ of exact exchange, in one snapshot of PET-MAD's zero-point and 300 K vibrations. The channel's edges are HSE06's at r²SCAN's lattice, with the valence edge raised as spin–orbit coupling raises r²SCAN's. The code is our DFT code, but for the channel's lattice and spin–orbit shift and the glass's ε∞, which are VASP's.", "check_against_measurements": {"summary": "This method failed its check, against internal photoemission from one group on 12 channels and photoemission from seven groups on silicon. Between channels, a change in the insulator's conduction edge over the channel's valence edge was 0.68 eV off (root mean square), where 0.5 was allowed and predicting no change gives 0.70. A change of insulator was 0.69 eV off for electrons, against 0.64, and 0.87 for holes, against 0.92. Without silica, both were about twice as far off as predicting no change. Against internal photoemission, the conduction edges of insulators other than silica lay 0.5 eV too low on silicon, on average, and 0.5 eV too high on germanium. Barriers for holes were 0.7 eV too high on average, and Al₂O₃'s and HfO₂'s on silicon 0.9 to 2.3 eV too high. Nine of the alloy channels weren't compared, SiGe among them. The channel's gap, which the barrier for electrons subtracts, is unchecked, as are the density, the permittivity and the bonds.", "properties": {}}, "caveats": ["The potential feels no long-range field, and it sets where the ions near the interface end up, and so the interface's dipole. Melting eight pairs again in r²SCAN moved their mean barriers by up to 0.7 eV, and the standard errors leave that out.", "A stack has a gap if r²SCAN gives it over 0.3 eV at its one k-point. The others are averaged in, and the mean is unsound if they are the majority.", "By our own rule, a cell is partly crystallised if its cations' strongest Bragg peak is over half a perfect crystal's. Glassy ones have 0.15 to 0.4 of it, and some lie between.", "The hybrid's gaps of these glasses can miss those of real films by about 2 eV either way. Silica's is 9.9 eV against a measured 8.9 (Afanas'ev and Stesmans, 2000)."], "this_stack": {"electron_barrier_ev": 2.703, "hole_barrier_ev": 3.126, "r2scan_gap_at_one_k_point_ev": 1.295}, "mean_of_all_stacks": {"electron_barrier_ev": 2.563, "hole_barrier_ev": 3.264, "percent_with_a_gap": 100.0}, "partly_crystallised": false, "strongest_bragg_peak_of_the_cations": 0.367, "mean_atom_of_the_channel_faces": {"bonds_to_insulator_anions": 2.062, "bonds_to_insulator_cations": 0.062, "bonds_along_the_face": 0.0, "share_with_under_four_bonds": 0.0}, "largest_force_left_ev_angstrom": 0.094, "quench_ps": 13.8, "structure_from_learned_potential": {"lattice_angstrom": [[11.814, 0.0, 0.0], [0.0, 11.814, 0.0], [0.0, 0.0, 31.51]], "sites_fractional": [["Ga", 0.03, 0.9922, 0.4717], ["Ga", 0.2078, 0.2344, 0.4667], ["Ga", 0.0195, 0.5086, 0.4707], ["Ga", 0.2156, 0.7262, 0.4722], ["Ga", 0.5143, 0.0272, 0.462], ["Ga", 0.7136, 0.2481, 0.4736], ["Ga", 0.5316, 0.5181, 0.4674], ["Ga", 0.7224, 0.7647, 0.4634], ["As", 0.1142, 0.3753, 0.4211], ["Sb", 0.3633, 0.1348, 0.4195], ["As", 0.1283, 0.8671, 0.4211], ["Sb", 0.3682, 0.6193, 0.4256], ["As", 0.6236, 0.3751, 0.4208], ["Sb", 0.8719, 0.122, 0.4313], ["As", 0.6169, 0.8879, 0.4178], ["Sb", 0.8752, 0.6318, 0.4257], ["Ga", 0.9977, 0.2432, 0.377], ["Ga", 0.2403, 0.9967, 0.3746], ["Ga", 0.008, 0.7481, 0.3753], ["Ga", 0.24, 0.4972, 0.3754], ["Ga", 0.5078, 0.2525, 0.3744], ["Ga", 0.748, 0.0078, 0.3757], ["Ga", 0.5012, 0.7456, 0.3758], ["Ga", 0.7445, 0.5029, 0.3765], ["As", 0.125, 0.125, 0.3281], ["Sb", 0.375, 0.375, 0.3281], ["As", 0.125, 0.625, 0.3281], ["Sb", 0.375, 0.875, 0.3281], ["As", 0.625, 0.125, 0.3281], ["Sb", 0.875, 0.375, 0.3281], ["As", 0.625, 0.625, 0.3281], ["Sb", 0.875, 0.875, 0.3281], ["Ga", 0.0087, 0.0, 0.2812], ["Ga", 0.2413, 0.25, 0.2812], ["Ga", 0.0087, 0.5, 0.2812], ["Ga", 0.2413, 0.75, 0.2812], ["Ga", 0.5087, 0.0, 0.2812], ["Ga", 0.7413, 0.25, 0.2812], ["Ga", 0.5087, 0.5, 0.2812], ["Ga", 0.7413, 0.75, 0.2812], ["As", 0.125, 0.375, 0.2343], ["Sb", 0.375, 0.125, 0.2343], ["As", 0.125, 0.875, 0.2343], ["Sb", 0.375, 0.625, 0.2343], ["As", 0.625, 0.375, 0.2343], ["Sb", 0.875, 0.125, 0.2343], ["As", 0.625, 0.875, 0.2343], ["Sb", 0.875, 0.625, 0.2343], ["Ga", 0.0087, 0.25, 0.1875], ["Ga", 0.2413, 0.0, 0.1875], ["Ga", 0.0087, 0.75, 0.1875], ["Ga", 0.2413, 0.5, 0.1875], ["Ga", 0.5087, 0.25, 0.1875], ["Ga", 0.7413, 0.0, 0.1875], ["Ga", 0.5087, 0.75, 0.1875], ["Ga", 0.7413, 0.5, 0.1875], ["As", 0.125, 0.125, 0.1406], ["Sb", 0.375, 0.375, 0.1406], ["As", 0.125, 0.625, 0.1406], ["Sb", 0.375, 0.875, 0.1406], ["As", 0.625, 0.125, 0.1406], ["Sb", 0.875, 0.375, 0.1406], ["As", 0.625, 0.625, 0.1406], ["Sb", 0.875, 0.875, 0.1406], ["Ga", 0.0199, 0.9943, 0.0932], ["Ga", 0.2392, 0.2535, 0.0935], ["Ga", 0.0066, 0.5087, 0.0946], ["Ga", 0.2511, 0.7447, 0.0914], ["Ga", 0.5077, 0.0012, 0.0944], ["Ga", 0.743, 0.2488, 0.0951], ["Ga", 0.5059, 0.5014, 0.0917], ["Ga", 0.7473, 0.7447, 0.0939], ["As", 0.1308, 0.3922, 0.049], ["Sb", 0.3771, 0.1295, 0.0472], ["As", 0.1429, 0.8724, 0.0421], ["Sb", 0.381, 0.6249, 0.0384], ["As", 0.6291, 0.3736, 0.0474], ["Sb", 0.8886, 0.13, 0.051], ["As", 0.625, 0.8704, 0.0507], ["Sb", 0.8762, 0.6235, 0.0452], ["Ga", 0.9817, 0.2985, 0.0103], ["Ga", 0.2793, 0.9852, 0.9955], ["Ga", 0.0315, 0.7319, 0.0011], ["Ga", 0.22, 0.5201, 0.9927], ["Ga", 0.5426, 0.2263, 0.0038], ["Ga", 0.7403, 0.0059, 0.0139], ["Ga", 0.5505, 0.7311, 0.9976], ["Ga", 0.7399, 0.4843, 0.996], ["O", 0.5123, 0.2264, 0.945], ["O", 0.596, 0.2694, 0.5648], ["O", 0.6181, 0.9523, 0.8039], ["O", 0.4095, 0.1715, 0.8028], ["O", 0.479, 0.4364, 0.877], ["O", 0.1848, 0.8514, 0.6913], ["O", 0.2385, 0.9713, 0.5714], ["O", 0.645, 0.1123, 0.9889], ["O", 0.8085, 0.0466, 0.8818], ["O", 0.5325, 0.7391, 0.6666], ["Hf", 0.9483, 0.0815, 0.8448], ["Hf", 0.9156, 0.3746, 0.9219], ["O", 0.9255, 0.6278, 0.849], ["O", 0.6136, 0.2035, 0.8711], ["Hf", 0.7637, 0.7199, 0.7437], ["O", 0.4119, 0.8495, 0.7133], ["O", 0.3232, 0.5954, 0.8626], ["O", 0.8687, 0.0606, 0.7179], ["Hf", 0.271, 0.8869, 0.749], ["Hf", 0.8957, 0.792, 0.5479], ["Hf", 0.7189, 0.0236, 0.7532], ["O", 0.9491, 0.8988, 0.8526], ["O", 0.876, 0.3976, 0.985], ["O", 0.112, 0.6238, 0.4988], ["O", 0.1373, 0.0963, 0.4917], ["O", 0.6978, 0.7161, 0.6026], ["O", 0.9821, 0.2516, 0.8752], ["O", 0.8151, 0.4177, 0.8731], ["Hf", 0.4905, 0.5997, 0.847], ["O", 0.2035, 0.3876, 0.8403], ["O", 0.5679, 0.0361, 0.7123], ["Hf", 0.454, 0.4133, 0.6819], ["Hf", 0.5262, 0.1095, 0.5526], ["O", 0.3974, 0.3604, 0.6219], ["O", 0.8424, 0.1061, 0.6365], ["Hf", 0.4589, 0.8758, 0.905], ["O", 0.8718, 0.5896, 0.9307], ["O", 0.7776, 0.8047, 0.8989], ["O", 0.5257, 0.5031, 0.5262], ["Hf", 0.1963, 0.1444, 0.5528], ["O", 0.9625, 0.429, 0.7982], ["O", 0.2436, 0.2789, 0.5194], ["O", 0.5477, 0.1588, 0.6329], ["O", 0.4663, 0.7677, 0.8523], ["O", 0.4828, 0.5846, 0.6049], ["O", 0.6807, 0.6437, 0.9882], ["Hf", 0.0604, 0.7479, 0.7146], ["Hf", 0.7096, 0.1881, 0.6105], ["O", 0.1145, 0.6223, 0.9698], ["O", 0.5965, 0.1439, 0.4912], ["Hf", 0.1176, 0.1734, 0.9136], ["O", 0.5492, 0.7596, 0.939], ["O", 0.3373, 0.7362, 0.7752], ["O", 0.9966, 0.452, 0.5254], ["O", 0.9584, 0.5081, 0.6037], ["O", 0.4804, 0.5536, 0.7864], ["O", 0.688, 0.0594, 0.569], ["O", 0.316, 0.8036, 0.6161], ["O", 0.0465, 0.195, 0.5717], ["O", 0.7538, 0.5484, 0.7643], ["Hf", 0.6466, 0.6418, 0.5436], ["Hf", 0.5293, 0.4155, 0.5826], ["O", 0.051, 0.4673, 0.9037], ["O", 0.4542, 0.9847, 0.5148], ["O", 0.7826, 0.6303, 0.6782], ["Hf", 0.6494, 0.3743, 0.8866], ["O", 0.6651, 0.4081, 0.8205], ["O", 0.678, 0.9294, 0.6457], ["O", 0.1289, 0.123, 0.8467], ["O", 0.6863, 0.5043, 0.5828], ["O", 0.7599, 0.8783, 0.7188], ["O", 0.829, 0.6221, 0.5385], ["O", 0.5039, 0.9549, 0.5963], ["O", 0.602, 0.7343, 0.7576], ["O", 0.9787, 0.8901, 0.5106], ["O", 0.2763, 0.2508, 0.9027], ["Hf", 0.306, 0.4295, 0.8869], ["Hf", 0.4617, 0.69, 0.7316], ["Hf", 0.3383, 0.6383, 0.6279], ["O", 0.8434, 0.886, 0.5958], ["O", 0.9375, 0.6964, 0.7553], ["Hf", 0.2098, 0.955, 0.6351], ["O", 0.8201, 0.309, 0.5994], ["O", 0.2738, 0.9306, 0.8135], ["O", 0.0124, 0.714, 0.5875], ["Hf", 0.3808, 0.8644, 0.5556], ["Hf", 0.0812, 0.5712, 0.5623], ["O", 0.5332, 0.7745, 0.5531], ["Hf", 0.5094, 0.9246, 0.6669], ["O", 0.0148, 0.04, 0.9112], ["Hf", 0.0268, 0.6295, 0.9087], ["O", 0.7975, 0.7779, 0.8052], ["O", 0.2242, 0.563, 0.593], ["O", 0.9422, 0.8018, 0.6735], ["O", 0.7756, 0.3506, 0.5095], ["Hf", 0.6069, 0.4605, 0.7651], ["O", 0.9495, 0.1882, 0.7942], ["O", 0.7645, 0.2623, 0.9248], ["O", 0.1222, 0.7888, 0.7746], ["O", 0.1541, 0.2334, 0.7716], ["O", 0.2991, 0.8373, 0.8973], ["Hf", 0.0675, 0.3141, 0.8192], ["Hf", 0.7426, 0.9025, 0.8443], ["O", 0.6194, 0.1543, 0.7772], ["O", 0.2934, 0.7743, 0.5175], ["Hf", 0.6904, 0.1151, 0.9244], ["Hf", 0.3743, 0.1836, 0.6353], ["Hf", 0.0196, 0.1388, 0.7389], ["O", 0.675, 0.4733, 0.9396], ["O", 0.606, 0.976, 0.8861], ["Hf", 0.3788, 0.1332, 0.9277], ["O", 0.1131, 0.7212, 0.8598], ["O", 0.5367, 0.3343, 0.7332], ["Hf", 0.8471, 0.945, 0.6631], ["Hf", 0.9065, 0.9126, 0.9208], ["O", 0.222, 0.0887, 0.9548], ["O", 0.0307, 0.265, 0.9553], ["O", 0.0341, 0.2283, 0.6866], ["O", 0.4087, 0.0494, 0.8755], ["O", 0.1258, 0.0175, 0.7565], ["Hf", 0.6312, 0.6054, 0.6471], ["Hf", 0.276, 0.7674, 0.8417], ["O", 0.0379, 0.9956, 0.644], ["O", 0.4086, 0.9732, 0.9584], ["O", 0.8271, 0.012, 0.8029], ["O", 0.5934, 0.4236, 0.6454], ["O", 0.6522, 0.5983, 0.8683], ["Hf", 0.9282, 0.6413, 0.6421], ["O", 0.0581, 0.6136, 0.6783], ["O", 0.7339, 0.8156, 0.5221], ["O", 0.5626, 0.5477, 0.7081], ["Hf", 0.5419, 0.0904, 0.8337], ["O", 0.3792, 0.2536, 0.6945], ["Hf", 0.6623, 0.8828, 0.5829], ["Hf", 0.0096, 0.1593, 0.6308], ["Hf", 0.9838, 0.7605, 0.8151], ["O", 0.9928, 0.789, 0.9468], ["O", 0.3735, 0.1624, 0.571], ["Hf", 0.8394, 0.4338, 0.5572], ["Hf", 0.4716, 0.1631, 0.7402], ["Hf", 0.2459, 0.1012, 0.7984], ["O", 0.6329, 0.6407, 0.4783], ["O", 0.361, 0.0157, 0.6568], ["O", 0.3396, 0.0494, 0.7445], ["O", 0.2019, 0.1377, 0.6256], ["O", 0.3563, 0.564, 0.6851], ["O", 0.7941, 0.985, 0.9592], ["Hf", 0.8329, 0.507, 0.8201], ["O", 0.2813, 0.4589, 0.9464], ["Hf", 0.7145, 0.6519, 0.9237]]}, "structure_after_r2scan": {"lattice_angstrom": [[11.814, 0.0, 0.0], [0.0, 11.814, 0.0], [0.0, 0.0, 31.51]], "sites_fractional": [["Ga", 0.0252, 0.987, 0.4705], ["Ga", 0.2045, 0.2324, 0.4664], ["Ga", 0.0145, 0.5042, 0.4706], ["Ga", 0.2098, 0.721, 0.4713], ["Ga", 0.511, 0.0216, 0.4612], ["Ga", 0.7091, 0.243, 0.4733], ["Ga", 0.5275, 0.512, 0.466], ["Ga", 0.718, 0.7594, 0.4629], ["As", 0.1115, 0.373, 0.4209], ["Sb", 0.3611, 0.1329, 0.42], ["As", 0.1262, 0.8643, 0.4205], ["Sb", 0.3649, 0.6163, 0.4255], ["As", 0.6217, 0.3712, 0.42], ["Sb", 0.8691, 0.1193, 0.4319], ["As", 0.6151, 0.8847, 0.4172], ["Sb", 0.8729, 0.6299, 0.4259], ["Ga", 0.9952, 0.2403, 0.377], ["Ga", 0.2389, 0.9956, 0.3746], ["Ga", 0.0058, 0.7458, 0.3749], ["Ga", 0.2382, 0.495, 0.3751], ["Ga", 0.5049, 0.2494, 0.374], ["Ga", 0.7469, 0.0063, 0.3756], ["Ga", 0.4985, 0.743, 0.3757], ["Ga", 0.7427, 0.5012, 0.3763], ["As", 0.125, 0.125, 0.3281], ["Sb", 0.375, 0.375, 0.3281], ["As", 0.125, 0.625, 0.3281], ["Sb", 0.375, 0.875, 0.3281], ["As", 0.625, 0.125, 0.3281], ["Sb", 0.875, 0.375, 0.3281], ["As", 0.625, 0.625, 0.3281], ["Sb", 0.875, 0.875, 0.3281], ["Ga", 0.0087, 0.0, 0.2812], ["Ga", 0.2413, 0.25, 0.2812], ["Ga", 0.0087, 0.5, 0.2812], ["Ga", 0.2413, 0.75, 0.2812], ["Ga", 0.5087, 0.0, 0.2812], ["Ga", 0.7413, 0.25, 0.2812], ["Ga", 0.5087, 0.5, 0.2812], ["Ga", 0.7413, 0.75, 0.2812], ["As", 0.125, 0.375, 0.2343], ["Sb", 0.375, 0.125, 0.2343], ["As", 0.125, 0.875, 0.2343], ["Sb", 0.375, 0.625, 0.2343], ["As", 0.625, 0.375, 0.2343], ["Sb", 0.875, 0.125, 0.2343], ["As", 0.625, 0.875, 0.2343], ["Sb", 0.875, 0.625, 0.2343], ["Ga", 0.0087, 0.25, 0.1875], ["Ga", 0.2413, 0.0, 0.1875], ["Ga", 0.0087, 0.75, 0.1875], ["Ga", 0.2413, 0.5, 0.1875], ["Ga", 0.5087, 0.25, 0.1875], ["Ga", 0.7413, 0.0, 0.1875], ["Ga", 0.5087, 0.75, 0.1875], ["Ga", 0.7413, 0.5, 0.1875], ["As", 0.125, 0.125, 0.1406], ["Sb", 0.375, 0.375, 0.1406], ["As", 0.125, 0.625, 0.1406], ["Sb", 0.375, 0.875, 0.1406], ["As", 0.625, 0.125, 0.1406], ["Sb", 0.875, 0.375, 0.1406], ["As", 0.625, 0.625, 0.1406], ["Sb", 0.875, 0.875, 0.1406], ["Ga", 0.0199, 0.9944, 0.0932], ["Ga", 0.2392, 0.2528, 0.0931], ["Ga", 0.0069, 0.5076, 0.0943], ["Ga", 0.2506, 0.7442, 0.0912], ["Ga", 0.5073, 0.0013, 0.0943], ["Ga", 0.7431, 0.2475, 0.0949], ["Ga", 0.5057, 0.5001, 0.091], ["Ga", 0.7469, 0.744, 0.0939], ["As", 0.1287, 0.3898, 0.048], ["Sb", 0.3753, 0.1278, 0.0462], ["As", 0.1396, 0.8702, 0.0418], ["Sb", 0.3775, 0.6226, 0.038], ["As", 0.628, 0.3704, 0.0467], ["Sb", 0.8875, 0.1276, 0.0502], ["As", 0.6236, 0.8686, 0.0505], ["Sb", 0.8739, 0.6204, 0.0444], ["Ga", 0.9791, 0.2956, 0.0094], ["Ga", 0.2756, 0.9825, 0.9954], ["Ga", 0.028, 0.7301, 0.0005], ["Ga", 0.2158, 0.5181, 0.9918], ["Ga", 0.5394, 0.2239, 0.0024], ["Ga", 0.7384, 0.0042, 0.0134], ["Ga", 0.5454, 0.7304, 0.998], ["Ga", 0.7387, 0.4825, 0.9952], ["O", 0.5108, 0.2195, 0.943], ["O", 0.5937, 0.2616, 0.5631], ["O", 0.6119, 0.9452, 0.8028], ["O", 0.4025, 0.1633, 0.8015], ["O", 0.4714, 0.4301, 0.8762], ["O", 0.179, 0.8412, 0.6903], ["O", 0.2328, 0.9644, 0.5701], ["O", 0.6411, 0.1089, 0.9887], ["O", 0.8013, 0.0409, 0.8803], ["O", 0.5178, 0.7262, 0.6636], ["Hf", 0.9413, 0.0735, 0.8437], ["Hf", 0.9092, 0.361, 0.9207], ["O", 0.9174, 0.6216, 0.8484], ["O", 0.6083, 0.1987, 0.8692], ["Hf", 0.7586, 0.7106, 0.7424], ["O", 0.4053, 0.84, 0.7123], ["O", 0.316, 0.5881, 0.8606], ["O", 0.8609, 0.0535, 0.7169], ["Hf", 0.2645, 0.8775, 0.7481], ["Hf", 0.8912, 0.7845, 0.5463], ["Hf", 0.7126, 0.0154, 0.7518], ["O", 0.9404, 0.8907, 0.8514], ["O", 0.8731, 0.3922, 0.9834], ["O", 0.1066, 0.619, 0.4987], ["O", 0.135, 0.0903, 0.49], ["O", 0.689, 0.7063, 0.6016], ["O", 0.9761, 0.2445, 0.874], ["O", 0.8072, 0.4137, 0.8734], ["Hf", 0.4832, 0.5925, 0.8455], ["O", 0.1937, 0.3803, 0.8403], ["O", 0.5607, 0.0276, 0.7102], ["Hf", 0.4464, 0.4035, 0.6808], ["Hf", 0.5215, 0.1027, 0.5523], ["O", 0.3902, 0.3514, 0.6209], ["O", 0.8355, 0.0953, 0.6354], ["Hf", 0.4521, 0.8706, 0.904], ["O", 0.8613, 0.5949, 0.9312], ["O", 0.7693, 0.8005, 0.8979], ["O", 0.5221, 0.494, 0.525], ["Hf", 0.1889, 0.1373, 0.5511], ["O", 0.9526, 0.4204, 0.7985], ["O", 0.2329, 0.2764, 0.5198], ["O", 0.5398, 0.1491, 0.6291], ["O", 0.4605, 0.7604, 0.852], ["O", 0.4769, 0.5732, 0.6035], ["O", 0.6727, 0.6404, 0.9883], ["Hf", 0.0543, 0.7376, 0.7134], ["Hf", 0.7053, 0.1796, 0.6091], ["O", 0.1073, 0.618, 0.9699], ["O", 0.5924, 0.1382, 0.4904], ["Hf", 0.1129, 0.1648, 0.9126], ["O", 0.5428, 0.7575, 0.9391], ["O", 0.3324, 0.7285, 0.775], ["O", 0.9923, 0.4456, 0.5247], ["O", 0.9544, 0.4997, 0.6029], ["O", 0.476, 0.546, 0.7849], ["O", 0.6836, 0.0499, 0.5681], ["O", 0.3116, 0.7985, 0.6152], ["O", 0.0377, 0.183, 0.5698], ["O", 0.7473, 0.5404, 0.7636], ["Hf", 0.6398, 0.6322, 0.5426], ["Hf", 0.5229, 0.4057, 0.5814], ["O", 0.0398, 0.4626, 0.9047], ["O", 0.4517, 0.9772, 0.514], ["O", 0.7757, 0.6219, 0.6769], ["Hf", 0.6416, 0.3696, 0.8866], ["O", 0.6566, 0.4029, 0.82], ["O", 0.6705, 0.9168, 0.645], ["O", 0.1237, 0.119, 0.8454], ["O", 0.6801, 0.4947, 0.5826], ["O", 0.7546, 0.8695, 0.7178], ["O", 0.8216, 0.6141, 0.5379], ["O", 0.4982, 0.9457, 0.5956], ["O", 0.5961, 0.7256, 0.7544], ["O", 0.974, 0.8835, 0.5094], ["O", 0.2716, 0.2462, 0.9031], ["Hf", 0.2994, 0.4233, 0.8862], ["Hf", 0.4539, 0.6798, 0.7307], ["Hf", 0.3379, 0.6342, 0.6281], ["O", 0.8376, 0.8736, 0.5955], ["O", 0.9316, 0.6877, 0.7545], ["Hf", 0.2041, 0.9465, 0.6334], ["O", 0.8172, 0.2992, 0.5982], ["O", 0.2652, 0.9227, 0.8127], ["O", 0.0061, 0.705, 0.5862], ["Hf", 0.3759, 0.8581, 0.5542], ["Hf", 0.0786, 0.5634, 0.562], ["O", 0.5268, 0.7657, 0.552], ["Hf", 0.501, 0.9146, 0.6654], ["O", 0.0091, 0.0329, 0.9091], ["Hf", 0.0159, 0.6241, 0.9089], ["O", 0.79, 0.7697, 0.8038], ["O", 0.221, 0.5616, 0.5934], ["O", 0.9363, 0.7924, 0.6728], ["O", 0.7708, 0.3469, 0.5086], ["Hf", 0.6017, 0.4513, 0.7637], ["O", 0.9435, 0.1794, 0.7928], ["O", 0.7575, 0.2552, 0.9242], ["O", 0.1161, 0.7805, 0.7733], ["O", 0.1478, 0.2255, 0.7699], ["O", 0.2921, 0.8297, 0.8968], ["Hf", 0.061, 0.3056, 0.8177], ["Hf", 0.7361, 0.8952, 0.8429], ["O", 0.6127, 0.1461, 0.7757], ["O", 0.2874, 0.7688, 0.5166], ["Hf", 0.6827, 0.1084, 0.9236], ["Hf", 0.3656, 0.1755, 0.6334], ["Hf", 0.0142, 0.1306, 0.7375], ["O", 0.6684, 0.4681, 0.9398], ["O", 0.5987, 0.971, 0.8848], ["Hf", 0.3743, 0.1281, 0.9272], ["O", 0.1051, 0.7146, 0.8589], ["O", 0.5297, 0.3248, 0.7321], ["Hf", 0.8394, 0.9347, 0.6619], ["Hf", 0.8991, 0.9071, 0.9198], ["O", 0.2165, 0.0817, 0.9539], ["O", 0.0269, 0.2559, 0.9546], ["O", 0.0266, 0.219, 0.6851], ["O", 0.4027, 0.0449, 0.875], ["O", 0.1193, 0.0088, 0.7552], ["Hf", 0.6245, 0.5945, 0.6457], ["Hf", 0.2676, 0.7599, 0.8415], ["O", 0.0318, 0.9863, 0.643], ["O", 0.4031, 0.9676, 0.9573], ["O", 0.8207, 0.0039, 0.8013], ["O", 0.5863, 0.4119, 0.6444], ["O", 0.6431, 0.5902, 0.8685], ["Hf", 0.9212, 0.633, 0.6407], ["O", 0.0493, 0.6034, 0.6772], ["O", 0.7286, 0.8092, 0.5215], ["O", 0.5569, 0.5371, 0.7066], ["Hf", 0.5365, 0.0851, 0.8327], ["O", 0.3738, 0.2429, 0.6928], ["Hf", 0.6561, 0.8732, 0.5817], ["Hf", 0.0025, 0.1495, 0.6293], ["Hf", 0.9774, 0.7526, 0.8143], ["O", 0.9875, 0.7876, 0.9468], ["O", 0.3673, 0.1555, 0.5689], ["Hf", 0.8349, 0.4273, 0.5566], ["Hf", 0.4651, 0.1533, 0.7388], ["Hf", 0.2394, 0.0928, 0.7973], ["O", 0.6279, 0.6352, 0.4772], ["O", 0.3542, 0.0081, 0.6554], ["O", 0.3334, 0.0395, 0.7436], ["O", 0.1946, 0.1302, 0.6241], ["O", 0.35, 0.5557, 0.6847], ["O", 0.788, 0.9814, 0.958], ["Hf", 0.8245, 0.5007, 0.8202], ["O", 0.2769, 0.4591, 0.945], ["Hf", 0.7032, 0.6495, 0.9237]]}, "definitions": "The barrier for holes is the channel's valence edge less the insulator's, and that for electrons is the insulator's conduction edge less the channel's. By our own rule, the glass's valence edge passes over one filled level for every 20 anions, which in oxides usually puts it 0.2 to 0.7 eV under the highest, and with nitrogen can put it further. Its conduction edge passes over up to as many empty levels that are spread over fewer than ten atoms.", "run_times": ["r²SCAN and HSE06 on the channel's crystal in our DFT code (8 atoms): 91 s on 16 vCPUs (AMD EPYC).", "melt, quench and vibrations of the glass with PET-MAD, 6 runs (99 atoms): 858 to 1,550 s each on 4 vCPUs (AMD EPYC, Intel Xeon).", "r²SCAN relaxation of the glass in our DFT code, 6 runs (99 atoms): 121 to 575 s each on 16 vCPUs (AMD EPYC, Intel Xeon).", "levels of the glass in our DFT code, once with HSE06 and twice with dielectric-dependent PBE0, 6 runs (99 atoms): 457 to 883 s each on 16 vCPUs (AMD EPYC, Intel Xeon).", "melt and quench of the insulator on the channel with PET-MAD, 10 runs (238 atoms): 566 to 1,304 s each on 16 vCPUs (AMD EPYC, Intel Xeon).", "r²SCAN relaxation of the stack in our DFT code, 10 runs (238 atoms): 305 to 1,353 s each on 16 vCPUs (AMD EPYC, Intel Xeon)."]}